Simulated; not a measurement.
{"formula": "CrMnRuSn", "space_group": "F-43m", "property": "optical response and colour of a metal", "method": {"name": "r²SCAN", "program": "dft", "known_error": "In our tests on 21 metals, its reflectance near 633 nm missed the measured one by 4 percentage points in the median, but by 19 to 28 in copper, TiN and AuAl₂, and in an earlier test by 38 in VN."}, "notes": ["The spectrum is that of independent particles, without local fields or spin–orbit coupling. The free electrons' damping isn't calculated, but taken as 0.1 eV. The transitions between bands are smeared by 0.1 eV, and their lifetimes, which would smooth peaks and dips, are left out.", "A reflectance is a flat surface's at normal incidence, and the colour is that of its mirror reflection in daylight. They and ε are means over polarisations. The film is free-standing and has that mean ε, and the sunlight is AM1.5G. The sphere is far smaller than the wavelength, and a value for a range is a mean over photon energy. The dip is the lowest clear local minimum from 390 to 750 nm, and its place is only rough.", "These are the figures of the magnetic order that is given, and can change much with that order. The plasma energy and colour can be far off if the moments are false.", "The lowest plasmon is taken as the first energy at which ε₁ rises through zero with an ε₂ under 2, or under 5 if that zero is sharp. The strongest peak of energy loss can lie far higher. Over 8 eV ε₁ often grazes zero, so the plasmon can be many eV wide, and another zero could have counted. Its energy hasn't been tested against measurement.", "The remaining notes are on the crystal's structure and ground state.", "r²SCAN can give a metal moments that are too large, or that the real one lacks, and can choose the wrong order."], "values": {"unscreened_plasma_energy_of_free_electrons_eV": 3.96, "lowest_plasmon_eV": 17.91, "interband_onset_eV": null, "reflectance_percent": {"450 nm": 41, "550 nm": 45, "633 nm": 48, "650 nm": 49}, "permittivity_at_633_nm": {"ε1": 8.3, "ε2": 19}, "dip_in_reflectance": {"wavelength_nm": 460, "reflectance_percent": 40}, "interband_ε2": {"0.5 eV": 16, "0.75 eV": 18, "1 eV": 11, "1.25 eV": 11, "1.5 eV": 15, "2 eV": 19, "3 eV": 16, "5 eV": 8.1}, "colour_CIELAB": {"L*": 73, "a*": 2, "b*": 4, "C*": 4}, "sunlight_absorbed_by_an_opaque_piece_percent": 53, "daylight_through_a_10_nm_film_percent": 27, "absorption_of_a_small_sphere_in_water_um2_per_um3": {"400 to 700 nm": 11, "700 to 1350 nm": 5.4}, "mean_interband_ε2_from_800_to_2500_nm": 13}, "structure": {"cell": {"a": 6.272}, "sites": [["Cr", "4a", 0, 0, 0], ["Mn", "4c", 0.25, 0.25, 0.25], ["Ru", "4b", 0.5, 0.5, 0.5], ["Sn", "4d", 0.75, 0.75, 0.75]], "relaxed_in": "r²SCAN", "starting_structure": "a calculated one from the Alexandria database"}, "ground_state": {"method": "r²SCAN", "program": "dft", "energy_above_hull_meV_per_atom": 0, "magnetic_order": "ferrimagnetic"}, "notes_on_the_results": {"notes": ["The mean ε₁ first rises through zero at 0.95 eV, but with an ε₂ of 13 that is too damped to count as a plasmon. The lowest zero that is sharp, or has little loss, is the plasmon at 17.91 eV.", "Up to 8 eV, the mean ε₂ of the transitions between bands has local peaks of 20 at 1.8 eV, 22 at 3.3 eV, 8.5 at 6.3 eV and 7.5 at 7.6 eV. It is already over 1 at 0.3 eV, the lowest energy that is looked at, so no onset is given. A clear window, in which it stays under 1 just above the plasmon, is looked for only where the plasmon lies under 5 eV.", "Between 0.5 and 5 eV, a small sphere of it in water absorbs with its most prominent peak at 0.96 eV, where its cross-section for each volume is 7.3 μm² per μm³ and ε is 0.40 + 13i. By 5 eV that cross-section has risen further, to 65. The sphere's plasmon needs ε₁ near −3.5 and a small ε₂."]}, "run_times": {"this_property": ["r²SCAN single point with independent-particle optics (4 atoms, 15×15×15 k-mesh, 66 bands, k·p interpolation between the k-points, spin-polarised): 96 s on 4 vCPUs (AMD EPYC)."]}}